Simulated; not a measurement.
{"formula": "CaMn2SnO6", "space_group": "R3", "property": "surface energy and band edges", "of": {"face": "(1 1 -2 6)", "terminations": ["Ca, with SnO2 at 0.15 Å beneath it as cut", "O, with Mn at 0.27 Å beneath it as cut"]}, "method": {"name": "r²SCAN+U (U = 1.7 eV on Mn) on a slab, with HSE06 for the band edges that are marked so", "program": "dft"}, "notes": ["The slab's two sides differ, so its energy and stress are their means, and any pair of numbers is in the order of the terminations.", "With a U, the d or f electrons at a face may have several states, and no other was sought.", "The slab is bare and stoichiometric. A learned potential (PET-OMat) chose its cut and starting positions, from which r²SCAN+U relaxed it, with its middle held.", "The values leave out spin–orbit coupling.", "The remaining notes are on the crystal's structure and ground state.", "In our tests on oxides, the gap in r²SCAN with a U missed measured ones by 0.5 eV on average, and was about as often too wide as too narrow.", "r²SCAN+U can choose the wrong magnetic order, or give one to a crystal that really has none."], "caution": "Some of these results are doubtful; see the notes after them.", "values": {"mean_surface_energy_J_per_m2": null, "ionisation_energy_eV": null, "electron_affinity_eV": null}, "structure": {"cell": {"a": 5.279, "c": 14.462}, "sites": [["Ca", "3a", 0, 0, 0], ["Mn", "3a", 0, 0, 0.213], ["Mn", "3a", 0, 0, 0.7265], ["Sn", "3a", 0, 0, 0.5197], ["O", "9b", 0.0372, 0.365, 0.7952], ["O", "9b", 0.0766, 0.7392, 0.2825]], "relaxed_in": "r²SCAN+U (U = 1.7 eV on Mn)", "starting_structure": "a calculated one from the Alexandria database", "slab": {"atoms": 90, "thickness_A": 16.0, "surface_cell": {"a": 7.77, "b": 9.14, "gamma": 113.1}}}, "ground_state": {"method": "r²SCAN+U", "program": "dft", "energy_above_hull_meV_per_atom": 58, "magnetic_order": "ferromagnetic"}, "notes_on_the_results": {"notes": ["The slab, or the cell that it's set against, may not have kept the crystal's state of spins and orbitals. So its figures are unreliable, and none is given as a value.", "The cut breaks 9.2 Mn–O (1.90 to 2.25 Å), 6.1 Ca–O (2.28 to 2.44 Å) and 3.1 Sn–O (2.06 to 2.11 Å) bonds per nm², for the two new faces together."], "on_the_method": {"known_error": "None applies, since it gives no value."}}, "run_times": {"this_property": ["The learned potential PET-OMat, first guess at the structure, which DFT may not use (10 atoms): 11 s on 4 vCPUs (AMD EPYC).", "The learned potential PET-OMat, screening and relaxations of candidate slabs, 6 runs (at most 96 atoms): from 47 s (1 face) to 4.3 min (13 faces) on 16 vCPUs (AMD EPYC), summing to 11 min.", "r²SCAN+U single point, 25 runs (spin-polarised): from 30 s (10 atoms, 260 k-points) to 22 min (90 atoms, 55 k-points, cell with vacuum) on 16 vCPUs, summing to 2.1 h.", "r²SCAN+U single point, 5 runs (10 atoms, spin-polarised): from 39 s (252 k-points) to 57 s (324 k-points) on 4 vCPUs (AMD EPYC), summing to 4.0 min.", "r²SCAN+U relaxation in a fixed cell, 5 runs (spin-polarised, cell with vacuum): from 2.0 min (40 atoms, 12 k-points, 9 steps) to 32 min (90 atoms, 20 k-points, 23 steps) on 16 vCPUs (Intel Xeon), summing to 47 min.", "r²SCAN+U single point with band energies, 2 runs (spin-polarised, cell with vacuum): 4.4 min (60 atoms, 20 k-points, bands at 29 k-points) and 18 min (90 atoms, 42 k-points, bands at 17 k-points) on 16 vCPUs (Intel Xeon).", "r²SCAN+U single point with band energies, 2 runs (10 atoms, bands at 1 k-point, spin-polarised): 6 s (4×4×4 k-mesh) and 12 s (196 k-points) on 4 vCPUs (AMD EPYC).", "HSE06 single point with band energies (10 atoms, 4×4×4 k-mesh, bands at 2 k-points, spin-polarised): 37 s on 16 vCPUs (Intel Xeon).", "HSE06 single point, 2 runs (9 k-points, spin-polarised, cell with vacuum): 3.9 min (40 atoms) and 16 min (60 atoms) on 16 vCPUs (Intel Xeon).", "Together these used 60 vCPU-hours.", "These runs were for 6 cuts of its faces together."]}}